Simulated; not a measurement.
{"formula": "Bi2Sn2O7", "space_group": "Fd-3m", "property": "surface energy and band edges", "of": {"face": "(3 3 1)", "terminations": ["O, with O at 0.11 Å and Bi3SnO4 at 0.41 Å beneath it as cut", "2 O, with O at 0.43 Å beneath it as cut"]}, "method": {"name": "r²SCAN on a slab", "program": "dft"}, "notes": ["The cut parts a slightly buckled plane of atoms, and a face that ends in the whole plane can have very different values.", "The cut breaks 9.8 Bi–O (2.30 to 2.60 Å) and 7.3 Sn–O (2.07 Å) bonds per nm², for the two new faces together.", "The slab's two sides differ, so its energy and stress are their means, and any pair of numbers is in the order of the terminations.", "The slab is bare and stoichiometric. A learned potential (PET-OMat) chose its cut.", "The values leave out spin–orbit coupling.", "The remaining notes are on the crystal's structure and ground state.", "A real form can lie above another if it is made at high pressure or temperature. DFT can also misrank two forms, as r²SCAN puts rutile above anatase, and hcp Co above bcc.", "With spin–orbit coupling a gap in r²SCAN is usually too narrow, so it needn't be nearer the real one than the gap without."], "caution": "Some of these results are doubtful; see the notes after them.", "values": {"mean_surface_energy_J_per_m2": null, "ionisation_energy_eV": null, "electron_affinity_eV": null}, "structure": {"origin_choice": 2, "cell": {"a": 10.625}, "sites": [["Bi", "16c", 0, 0, 0], ["Sn", "16d", 0.5, 0.5, 0.5], ["O", "8a", 0.125, 0.125, 0.125], ["O", "48f", 0.4191, 0.125, 0.125]], "relaxed_in": "r²SCAN", "starting_structure": "a calculated one from the Materials Project", "slab": {"atoms": 176, "thickness_A": 19.5, "surface_cell": {"a": 7.51, "b": 16.8, "gamma": 77.1}}}, "ground_state": {"method": "r²SCAN", "program": "dft", "energy_above_hull_meV_per_atom": 22, "magnetic_order": "none"}, "notes_on_the_results": {"notes": ["As cut, the slab has an electric field inside, from a polar cut or from charge that passes between its sides, and it wasn't relaxed. Another termination of this face needn't have one. Such a field tilts a slab's levels, and makes its energy depend on its thickness. So its figures are unreliable, and none is given as a value.", "The remaining notes are on the crystal's structure and ground state.", "The crystal lies 22 meV per atom above another structure of this formula, one from OQMD in space group Cc.", "Without spin–orbit coupling, a wide gap in r²SCAN of an oxide of Bi is typically within about 10% of the measured edge of absorption."], "on_the_method": {"known_error": "None applies, since it gives no value."}}, "run_times": {"this_property": ["The learned potential PET-OMat, first guess at the structure, which DFT may not use (22 atoms): 9 s on 4 vCPUs (Intel Xeon).", "The learned potential PET-OMat, screening and relaxations of candidate slabs, 5 runs: from 79 s to 5.2 min (both of those: at most 128 atoms, 1 face) on 16 vCPUs, summing to 18 min.", "r²SCAN relaxation in a fixed cell, 4 runs (cell with vacuum): from 2.7 min (44 atoms, 9 k-points, 7 steps) to 35 min (110 atoms, 6 k-points, 12 steps) on 16 vCPUs (AMD EPYC), summing to 57 min.", "r²SCAN single point, 12 runs: from 31 s (66 atoms, 9 k-points, cell with vacuum) to 42 min (176 atoms, 9 k-points, cell with vacuum) on 16 vCPUs, summing to 88 min.", "r²SCAN single point, 6 runs: from 7 s (22 atoms, 36 k-points) to 82 s (44 atoms, 9 k-points, cell with vacuum) on 4 vCPUs (AMD EPYC), summing to 3.4 min.", "r²SCAN single point, 2 runs (176 atoms, 32 k-points, cell with vacuum): 77 min to 1.8 h each on 32 vCPUs (AMD EPYC).", "r²SCAN single point with band energies, 2 runs (cell with vacuum): 3.2 min (66 atoms, 9 k-points, bands at 16 k-points) and 12 min (110 atoms, 6 k-points, bands at 14 k-points) on 16 vCPUs (AMD EPYC).", "r²SCAN single point with band energies, 2 runs (22 atoms, bands at 1 k-point): 4 s (16 k-points) and 5 s (3×3×3 k-mesh) on 4 vCPUs (AMD EPYC).", "HSE06 single point with band energies (22 atoms, 16 k-points, bands at 2 k-points): 18 s on 16 vCPUs (AMD EPYC).", "HSE06 single point (44 atoms, 4 k-points, cell with vacuum): 5.8 min on 16 vCPUs (AMD EPYC).", "Together these used 147 vCPU-hours.", "These runs were for 6 cuts of its faces together."]}}